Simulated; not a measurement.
{"formula": "VPd15Bi4", "space_group": "P4/mmm", "property": "magnetocrystalline anisotropy and orbital moments", "method": {"name": "r²SCAN with spin–orbit coupling, in the projected form, by second variation, summed by tetrahedra", "program": "dft", "known_error": "On 20 ferromagnetic metals in our tests, given their measured structures and orders, it had the measured easy direction for 16 and the anisotropy constant within a factor of two for 10, but another order can reverse its sign. r²SCAN has no unique form for spins that can tilt. On 60 random magnets with small cells, in the DFT code but with smearing, older PAW data and coarser k-meshes, the spin–orbit part in its multicollinear form, which we trust less, differed from the projected form's by a median of 21%, and had the other sign for 6. In the projected form, second variation came within 10% of self-consistent runs for 56 of the 58 of those that had both."}, "notes": ["The anisotropy is for 0 K, and includes the dipolar energy. We haven't tested the orbital moments against measurements.", "An element's sites are numbered as they come in the structure.", "The remaining notes are on the crystal's structure and ground state.", "r²SCAN can give a metal moments that are too large, or that the real one lacks, and can choose the wrong order."], "caution": "Some of these results are doubtful; see the notes after them.", "structure": {"cell": {"a": 4.064, "c": 20.264}, "sites": [["V", "1a", 0, 0, 0], ["Pd", "1c", 0.5, 0.5, 0], ["Pd", "2e", 0, 0.5, 0.5], ["Pd", "2h", 0.5, 0.5, 0.1957], ["Pd", "2h", 0.5, 0.5, 0.3986], ["Pd", "4i", 0, 0.5, 0.0904], ["Pd", "4i", 0, 0.5, 0.296], ["Bi", "2g", 0, 0, 0.1909], ["Bi", "2g", 0, 0, 0.3969]], "relaxed_in": "r²SCAN", "starting_structure": "a calculated one from the Alexandria database"}, "values": {"anisotropy_constant_MJ_per_m3": -0.043, "anisotropy_energy_meV_per_magnetic_atom": -0.09, "easy_plane_at_right_angles_to": "c", "direction_is_clear_of_the_k_point_error": false, "spin_magnetisation_T": 0.08, "orbital_moments_μB": {"spins along c": {"V": 0.019, "Pd1": 0.008, "Pd2": 0.003, "Pd3": 0.006, "Pd4": 0.004, "Pd5": 0.011, "Pd6": 0.002, "Bi1": -0.004}, "spins along [110]": {"V": 0.04, "Pd1": 0.004, "Pd2": 0.004, "Pd3": 0.014, "Pd4": 0.003, "Pd5": 0.008, "Pd6": 0.003, "Bi1": -0.005}}}, "ground_state": {"method": "r²SCAN", "program": "dft", "energy_above_hull_meV_per_atom": 24, "magnetic_order": "ferromagnetic", "kind_of_order_is_decided_in_this_method": false}, "notes_on_the_results": {"notes": ["Spin–orbit coupling is added to the collinear state by second variation. In r²SCAN the spin moments within atomic spheres are V 1.95, Pd3 0.05 μB.", "The spins come out lying in the plane at right angles to c. Along c they cost 0.090 meV per magnetic atom more, so K = −0.043 MJ/m³, to within about 0.093 from the k-points and how they are summed. K is too near its error, so which direction is easier isn't settled.", "In meV per magnetic atom, the energy along [110] less that along c is made of +0.317 from spin–orbit coupling in second variation with smearing, −0.390 from removing the smearing and −0.017 from the dipolar fields between the atoms (without a sample's shape). Half the change in each element's spin–orbit energy is V +0.110, Pd +0.308, Bi −0.297. That splits what two elements cause together equally between them, and would add up to the first part if second order were exact. Here the shares add up to +0.121, which is far from it, so they are at best a rough guide to which element causes the anisotropy.", "Orbital moments are means over a site's atoms, projected on orthogonalised (Löwdin) atomic orbitals, in second variation, and positive where parallel to the atom's spin.", "The anisotropy field 2|K|/M would be 1.29 T, but no field, magnetic hardness or energy product is given as a value, since K's sign isn't settled.", "The elements' parts nearly cancel, so second variation may be far off a self-consistent result.", "The dipolar part is summed over the spin density of the run without spin–orbit coupling. It leaves out each atom's field on itself, taking an atom to be all the points that lie nearest to it.", "In its projected form, r²SCAN sees the spin density only along the direction that is being tested, so a tilt of the spins away from that direction has no exchange field.", "By the DFT code's own check, second variation's spin–orbit part may be off even in sign, through terms of higher order in the coupling or too coarse a k-mesh.", "The finest k-mesh has 4,374 points. The directions' energies are summed on it by tetrahedra, which have no smearing but converge more slowly with the k-mesh. The density, the spin and orbital moments and the elements' shares have a Gaussian smearing of 0.1 eV. The PAW data and the cutoff, of 429 eV, are the defaults of the DFT code.", "The remaining notes are on the crystal's structure and ground state.", "Spin–orbit coupling takes the ground state's density of states at the Fermi level from 0.58 to 0.70 per eV per atom."]}, "run_times": {"this_property": ["r²SCAN single point (20 atoms, 162 k-points, spin-polarised): 29 s on 8 vCPUs (Intel Xeon).", "NumPy and SciPy, dipolar sum over the spin density: 7 s on 8 vCPUs (Intel Xeon).", "r²SCAN single point with force-theorem magnetic anisotropy, continued from the converged state, 3 runs (20 atoms, 162 k-points, spin-polarised): from 2.7 min to 14 min (4,374-point k-mesh for the non-self-consistent bands) on 8 vCPUs (Intel Xeon), summing to 22 min.", "Together these used 3.0 vCPU-hours."]}}